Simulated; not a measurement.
{"formula": "VFeCoRu", "space_group": "Pmmm", "property": "relaxed structure and formation energy", "method": {"name": "r²SCAN", "program": "dft", "known_error": "On magnetic metals in our tests, it missed measured formation enthalpies by 0.08 eV per atom and volumes by 2% on average. Its competing phases and elements may have used any of our builds. Put on one zero, their energies agreed within 0.13 meV per atom in nine of ten, but about one magnetic run in fifty ended in another state."}, "notes": ["A learned potential took the relaxation's first steps, and DFT finished it. No distortion of lower symmetry was looked for, except any that an order of spins or orbitals brings, so the crystal may be unstable against one.", "The hull is built from a list of measured and predicted phases of these elements, in the same method. Most of those were relaxed by a learned potential and then loosely by DFT, which in a few left the potential's cell as it was.", "In our tests the cohesive energies of 22 transition metals missed by 0.4 eV per atom on average, and a compound carries its elements' errors in proportion.", "The states at the Fermi level are averaged over about 0.1 eV.", "Our list of phases has no other structure of this formula, so none was compared.", "r²SCAN puts the magnetic metals Cr, Fe and Co too low in energy beside many of their compounds, so one that has been made can seem unstable, most of all where that element is among its competing phases. In our tests, the formation energies of CoSb, Co₂P, Zr₂Co, HfCo₂, FeGe, FeSi and Cr₃Si lay about 0.1 to 0.2 eV per atom above measured ones, but those of Pt's alloys with Cr or Fe (CrPt₃, FePt, FePt₃ and Fe₃Pt) lay about as far below.", "r²SCAN can give a metal moments that are too large, or that the real one lacks, and can choose the wrong order."], "caution": "Some of these results are doubtful; see the notes after them.", "values": {"formation_energy_eV_per_atom": -0.137, "energy_above_hull_meV_per_atom": 137, "cohesive_energy_eV_per_atom": 5.23, "band_gap_eV": 0.0, "states_at_fermi_level_per_eV_per_atom": 0.62, "unenhanced_sommerfeld_coefficient_mJ_per_K2_per_mol_of_atoms": 1.45, "density_g_per_cm3": 8.81, "volume_Å3_per_atom": 12.57, "magnetic_order": "ferromagnetic", "kind_of_order_is_decided_in_this_method": true, "net_moment_μB_per_formula_unit": 5.57, "dimensions_of_bonding": 3, "is_polar": false, "nearest_neighbours_Å": {"Fe–Co": 2.5, "V–Ru": 2.5}, "neighbours": {"V": "4 Ru at 2.50 Å, 4 Co at 2.58 Å, 4 Fe at 2.92 Å and 2 V at 2.96 Å", "Fe": "4 Co at 2.50 Å, 4 Ru at 2.58 Å, 4 V at 2.92 Å and 2 Fe at 2.96 Å", "Co": "4 Fe at 2.50 Å, 4 V at 2.58 Å, 4 Ru at 2.92 Å and 2 Co at 2.96 Å", "Ru": "4 V at 2.50 Å, 4 Fe at 2.58 Å, 4 Co at 2.92 Å and 2 Ru at 2.96 Å"}, "lowest_mixture_of_other_formulas": [{"formula": "FeCo", "space_group": "Pm-3m", "share_of_atoms": 0.5, "formation_energy_eV_per_atom": -0.219, "structure_is_from": "the Materials Project"}, {"formula": "V5Ru3", "space_group": "Cmmm", "share_of_atoms": 0.25, "formation_energy_eV_per_atom": -0.367, "structure_is_from": "Alexandria"}, {"formula": "V3Ru5", "space_group": "Pbam", "share_of_atoms": 0.25, "formation_energy_eV_per_atom": -0.29, "structure_is_by_analogy": true}], "energy_above_that_mixture_meV_per_atom": 137}, "structure": {"cell": {"a": 2.96, "b": 4.02, "c": 4.226}, "sites": [["V", "1a", 0, 0, 0], ["Fe", "1g", 0, 0.5, 0.5], ["Co", "1d", 0.5, 0, 0.5], ["Ru", "1f", 0.5, 0.5, 0]], "relaxed_in": "r²SCAN", "before_relaxation": {"source": "a calculated one from the Alexandria database", "space_group": "Pmmm", "cell": {"a": 3.593, "b": 3.647, "c": 3.691}, "sites": [["V", "1a", 0, 0, 0], ["Fe", "1g", 0, 0.5, 0.5], ["Co", "1d", 0.5, 0, 0.5], ["Ru", "1f", 0.5, 0.5, 0]]}}, "notes_on_the_results": {"notes": ["The crystal's relaxation moved far from the starting structure.", "The formation energy is relative to bcc V, ferromagnetic bcc Fe, ferromagnetic fcc Co (lower in r²SCAN than its usual form) and hcp Ru."]}, "run_times": {"relaxation_and_ground_state": ["The learned potential PET-OMat, first guess at the structure, which DFT may not use (4 atoms): 6 s on 4 vCPUs (AMD EPYC).", "r²SCAN single point, 3 runs (4 atoms, spin-polarised): from 16 s (200 k-points) to 62 s (1,024 k-points, light settings) on 4 vCPUs (Intel Xeon), summing to 2.0 min.", "r²SCAN relaxation, 8 runs (spin-polarised): from 8 s (4 atoms, 784 k-points, 7 steps) to 77 s (8 atoms, 384 k-points, 12 steps) on 16 vCPUs, summing to 4.7 min.", "r²SCAN relaxation (4 atoms, 700 k-points, spin-polarised, 6 steps): 32 s on 4 vCPUs (Intel Xeon).", "r²SCAN single point, 27 runs (light settings): from 11 s (4 atoms, 896 k-points) to 39 s (8 atoms, 448 k-points, spin-polarised) on 4 vCPUs (Intel Xeon), summing to 11 min.", "r²SCAN single point, 7 runs (8 atoms, spin-polarised): from 10 s (432 k-points, light settings) to 61 s (8×8×8 k-mesh, light settings) on 16 vCPUs, summing to 2.8 min.", "r²SCAN single point with band energies (4 atoms, 4,224 k-points, bands at 642 k-points, spin-polarised): 23 s on 16 vCPUs (Intel Xeon).", "Together these used 3.0 vCPU-hours."]}}